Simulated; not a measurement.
{"formula": "LuNbO4", "space_group": "P2/c", "property": "point defect", "of": {"defect": "W on Nb's site"}, "method": {"name": "HSE06 supercell at one k-point, with the atoms held where r²SCAN left them after a search in PBEsol, and corrected for its size", "program": "VASP 6.6.1, with our DFT code for the band gap and the permittivities, and pydefect 0.10.1 for the correction"}, "notes": ["Charges from +1 to −1 were calculated, in a supercell of 96 atoms whose images lie 10.7 Å apart. There, at one mean-value k-point, away from Γ, VASP relaxed eleven defect structures with PBEsol, and then, with r²SCAN, the best at each charge that the defect held. A relaxation stops, often at its first step in the second functional, once it is predicted to gain under 4 meV more in the first or 8 meV in the second, and that gain is counted. One that runs out of steps may have up to 50 meV left. The size correction (after Kumagai and Oba) uses a static permittivity of 15 to 23 by axis.", "VASP then ran HSE06 on four of the defect's structures and on the perfect cell, with the atoms held. Those are the states that were stable in r²SCAN or might become so, with any other spin that lay lowest in PBEsol but that neither of the two could hold, and the hybrid hasn't tested any other charge. The valence-band top is the perfect cell's highest level, moved by r²SCAN's step from its k-point to the true top, and the gap of 5.0 eV is HSE06's by our DFT code.", "Spin–orbit coupling is left out, though it is strong in the 5d shell of W, so any level or spin that involves that shell is less sure.", "The remaining notes are on the crystal's structure and ground state.", "In a wide-gap oxide of Ti, V, Nb, Ta, Mo or W, the gap in r²SCAN is typically 0 to 15% below the measured edge of absorption, by our tests."], "caution": "Some of these results are doubtful; see the notes after them.", "structure": {"cell": {"a": 5.051, "b": 5.358, "c": 5.246, "beta": 95.29}, "sites": [["Lu", "2e", 0, 0.2409, 0.25], ["Nb", "2f", 0.5, 0.7088, 0.25], ["O", "4g", 0.2503, 0.0744, 0.5891], ["O", "4g", 0.2605, 0.4403, 0.9799]], "relaxed_in": "r²SCAN", "starting_structure": "a calculated one from the Materials Project"}, "values": {"stable_charges": null, "transition_levels": null}, "ground_state": {"method": "r²SCAN", "program": "our DFT code", "energy_above_hull_meV_per_atom": 0, "magnetic_order": "none"}, "notes_on_the_results": {"notes": ["Its levels in HSE06 aren't settled, since not every run finished soundly.", "Counting from the valence-band top, the study from r²SCAN's energies, in the same gap, has (+1/0) at 3.72 eV.", "These further numbers aren't settled. A state at a charge of −1 isn't counted, since some of the charge is in a band. If it is counted, then by HSE06's own states, at +1, 0 and −1, (+1/0) lies 1.37 eV below the conduction-band bottom, and (0/−1) lies 0.12 eV below the conduction-band bottom. The energy of so spread an electron depends on the cell. At its one k-point, the perfect crystal's lowest empty level lies 0.00 eV above the conduction-band bottom, and the electron gains up to 0.12 eV by exchange with itself.", "Another form of this crystal is 5 meV per atom lower, so this one may be unstable to a distortion that this supercell can't hold."], "on_the_method": {"known_error": "Twenty donors' levels were 0.13 eV from measured ones on average, but the eight deeper than 0.1 eV were 0.3 off and the worst 1.2."}}, "run_times": {"this_property": ["Our DFT code, r²SCAN single point (12 atoms, 72 k-points): 8 s on 4 vCPUs (Intel Xeon).", "Our DFT code, HSE06 single point with band energies (12 atoms, 40 k-points, bands at 3 k-points): 52 s on 16 vCPUs (AMD EPYC).", "Our DFT code, r²SCAN single point with band energies (12 atoms, 160 k-points, bands at 4 k-points): 13 s on 4 vCPUs (Intel Xeon).", "Our DFT code, r²SCAN DFPT Γ-point phonons, permittivity and Born charges with their ground state (12 atoms, 72 k-points, further k-points of its own for the field's response): 25 s on 16 vCPUs (AMD EPYC).", "pydefect, finite-size charge corrections, 14 runs: 2 s each on 4 vCPUs, summing to 28 s.", "Its runs, timed or not, include those on the perfect crystal, and the semilocal search for the defect's structures."]}}